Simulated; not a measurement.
{"title": "A matched pair for the selective deposition of HfO₂: HfCp(NMe₂)₃, with IMe as the inhibitor, on Ru(0001) and on HfO₂", "precursor": "HfCp(NMe₂)₃ [(cyclopentadienyl)tris(dimethylamido)hafnium]", "inhibitor": "IMe [1,3-dimethylimidazol-2-ylidene]", "co-reactant": "H₂O [water]", "series": ["Selective deposition: HfCp(NMe₂)₃ [(cyclopentadienyl)tris(dimethylamido)hafnium], after each inhibitor, on two surfaces. The first is bare Ru(0001), and the second is amorphous HfO₂ with 6.7 OH per nm²"], "method": "Plane-wave PAW DFT, on periodic slabs. Learned potentials quenched any glass and proposed the poses and paths, and r²SCAN+rVV10 refined the lowest, so it gives the structures, bond lengths and charges. The other functionals' energies are single points on those structures, with hybrids only where the slab has a gap. A lower pose or path may exist, and only a few sorts of first reaction were searched. On a layer those were up to three sorts at what is left of the surface, and one attack on the inhibitor.", "known_errors": "Such calculations failed our test of whether they predict a measured selectivity. A kinetic rule, which we fixed beforehand, turned their energies into a call of growth on one surface, on the other, or with no selectivity. It was right for 22 of 50 published cases (44%), where always saying “no selectivity” is right for 25. Of the 25 selective cases it got 6 and had 3 backwards, and it called 9 of the other 25 selective. Where all the functionals agreed it was right for 19 of 38. On 24 further cases it got 11, as does that same guess. This tests the slabs, the energies and that rule together, and says nothing of any one energy's accuracy. The simpler comparisons of rates that are given here weren't tested themselves, and neither they nor the methods' agreement should be read as a forecast of whether or where a film grows. Each surface is one small, ideal patch, which is taken to stay as it is. A rate is that of the most reactive site that was found, however scarce, so a face with few such sites can seem as reactive as one with many. Steps, grain boundaries, dirt, later reactions, the precursor's decomposition in the gas and the growth of nuclei are left out, so a ratio of first steps' rates isn't a film's selectivity. This method's transition states missed our check against measurements: r²SCAN+rVV10 put 18 of 19, mostly of small molecules on silicon and metals, lower against the gas than experiments do, and was off by 0.38 eV on average (76% of their mean size, or 3.7 decades in a rate at 250 °C), and rev-vdW-DF2 by 0.30 eV (59%). A second check judged r²SCAN+rVV10's mean errors by pass marks that we fixed beforehand. Its measurements are mostly of small molecules, and its desorptions mostly of weakly bound ones, near 200 K. The 55 free-energy barriers to desorption from metals were 22% off, mostly too high, which passes, but is no better than guessing one value for all (rev-vdW-DF2 was 30% off, mostly too low, and misses). Without Au and Ag r²SCAN+rVV10's error is 32%, which would miss. The 31 on bare oxides and graphite were 18% off, which passes (rev-vdW-DF2 was 29% off, and misses). The 20 prefactors of desorption were 1.5 decades off, mostly too high, which only just passes, but is no better than guessing one value for all. The 16 free-energy barriers to a first reaction on metals were 26% off, mostly too low, which misses (rev-vdW-DF2 was 26% off, mostly too low, and misses). The 14 free-energy barriers to a layer's decomposition on metals were 51% off, mostly too high, which misses, and is no better than guessing one value for all (rev-vdW-DF2 was 50% off, and misses). The worst was four times too high, in a perfect layer that left its fragments no free site, and 3 more layers gave no value. The 10 chances that a precursor reacts at a collision were 4.2 decades off, too high in 8, which misses, and is no better than guessing one value for all (rev-vdW-DF2 was 4.0 decades off, too high in 8, and misses). About half of those references are our estimates from the dose that saturates a face, whereas the calculation is for its best site. The 12 chances that H₂ or CH₄ reacts at a collision with a metal were 1.6 decades off, too high in 12, which passes (rev-vdW-DF2 was 1.0 decades off, too high in 10, and passes). The 43 full layers' densities were 27% off, which misses. On metals the outcome was right for 42 of 43 molecules that react on heating, and 18 of 27 that leave whole, which misses. Another 5 of its slowest cases hadn't ended. No rate was checked for a precursor of Mo, Ru or Hf, on a native oxide, or for any precursor on a layer.", "definitions": "Energies are electronic ones, in eV, with no zero-point term. A binding energy, a top and a reaction energy count from the surface and the molecule apart, and are negative where they lie lower. A reaction's top is its highest saddle, or what stands in for one, and its products may lie higher still. Its barrier is that top above the whole molecule's bound state, as it's given. No barrier was searched between that state and the gas or a path's start, so the desorption barrier is taken as the binding's size. A reaction's values are those of the site where its path was followed, and its product may lie lower at another. A table of the fastest reaction's rates takes each method's own fastest at each temperature. But on a layer each reaction's way in from the gas was followed too, and gives the top where it's the harder step. A layer's loss counts from the intact layer, with any co-reactant apart. It's that of one of the better-held molecules, so a weaker one may go sooner, and the last ones later. A method that has no value for it is given r²SCAN+rVV10's in the fates. Those and the uptakes are a freshly dosed layer's, before any co-reactant. A star marks what is bound to the surface, and ·H a molecule or ligand that has taken up a hydrogen.", "rates": {"about": "Rates are by transition-state theory, from each named method's energies on r²SCAN+rVV10's structures, with a value for each temperature. The spread is the range of the methods' logarithms. rev-vdW-DF2 and optB88-vdW are close kin, so their agreement shows little. Gases are ideal, with their translation, rigid rotation, symmetry number and spin. Calculated vibrations are r²SCAN+rVV10's harmonic ones, of the whole molecule and of the surface's light atoms that it engages. A small imaginary one counts as real, and any under 50 cm⁻¹ is raised to that. Estimated vibrations come from a rule of ours, which turns a gas's rigid motions into soft vibrations and is fitted to calculated ones, so their prefactors are only typical ones. On 919 calculated states, most of them outside that fit, it misses the free energy's thermal part by 12% on average (about 13-fold in a rate at 280 °C), and by far more with bulky ligands, so it's shifted to match a like calculated state where there is one. For a bulky precursor that is bonded or reacting on an insulator's layer, that shift instead comes from fits of ours to how tightly its structure is held, made on about 4,000 calculated states. With each face left out in turn, they miss those states' thermal part by 5% on average (about threefold in a rate at 250 °C). They're less sure in the most crowded states, and at a top that is no saddle. On a conductor's layer the same fits are used, and are less sure, since they were made on insulators. They're corrected there by half of their mean miss on the clean face, for that precursor or else for others. Every site is taken to cover 0.2 nm², to match the calculated one, to ignore its neighbours and to trap each molecule that strikes it while it's empty. Desorption follows from that by detailed balance. “At once” marks a constant over kT/h, about 10¹³ s⁻¹, where this theory fails and no spread is given. A reaction's rate is how fast an unreacted site is converted for good, if that were its only reaction. A product can fall back until its by-product leaves, or until a further step uses it up, which is assumed to take a second. Only the time that a site spends unreacted is counted, unless a reaction's note says otherwise, so a rate can exceed that step's. A reaction with no barrier, whose product lies below the bound molecule, is taken straight from the gas, with no wait as that molecule, so its rate is an upper limit. A layer's group that leaves as a molecule counts as lost only once it's in the gas. An H atom that splits off an arriving molecule on a metal is assumed not to return. The rate includes the wait for a molecule, so it can't exceed the collisions, and methods that all reach that limit may still differ on the barrier. Tunnelling, other conformers and a weakly bound molecule's free gliding are left out, so the spread isn't the whole error. These are single steps on an ideal face, and not rates of growth.", "celsius": [150, 250, 350], "pressures_Pa": {"precursor": 10, "inhibitor": 100, "co-reactant": 100}}, "surfaces": {"Ru(0001)": {"is": "bare Ru(0001)", "work_function_eV": {"r²SCAN+rVV10": 5.15}}, "HfO₂": {"is": "amorphous HfO₂ with 6.7 OH per nm²", "note": "This is one patch of 1.2 nm² of one glass, whose sites differ from each other and from other patches'.", "slab's_band_edges_from_the_vacuum_eV": {"r²SCAN+rVV10": {"highest_filled": -5.69, "lowest_empty": -1.4}, "HSE06-D3(BJ)": {"highest_filled": -6.39, "lowest_empty": -1.07}}}}, "precursor_on_the_clean_surfaces": {"HfO₂": {"cell": "1.19 nm², 105 atoms before the gas, 1×1 k-points and 540 eV", "doubts": ["Some of these results are doubtful; see the notes after them."], "whole_molecule": {"held_by": "1 bond between its Hf and the face's O, 1 bond between its N and the face's Hf and 1 hydrogen bond between its N and the face's H", "shortest_distances_Å": {"its Hf to the face's O": 2.12, "its N to the face's Hf": 2.43, "its N to the face's H": 1.7}, "its_most_stretched_bond": "Hf–N, by 14%", "bader_charge_of_the_bound_molecule_e": 0.07, "binding_energy_eV": {"r²SCAN+rVV10": -1.75, "rev-vdW-DF2": -1.42, "optB88-vdW": -1.76, "HSE06-D3(BJ)": -1.78, "ωB97M-V": -1.88, "spread": "0.46 eV (26%)"}, "vibrations": "calculated"}, "fastest_reaction_by_r²SCAN+rVV10_at_250_C": {"equation": "O–H* + HfCp(NMe₂)₃ → O–Hf(C₅H₅)(NMe₂)₂* + HNMe₂", "doubts": ["Some of these results are doubtful; see the notes after them."], "sort": "exchange of its NMe₂ with the face's O–H", "lengths_at_its_top_Å": {"O–H, parting": 1.12, "H–N, forming": 1.45, "Hf–O, forming": 2.11}, "reaction_energy_with_the_by_product_in_the_gas_eV": {"r²SCAN+rVV10": -1.68, "rev-vdW-DF2": -1.4, "optB88-vdW": -1.63, "HSE06-D3(BJ)": -1.87, "ωB97M-V": -1.83, "spread": "0.47 eV (28%)"}, "the_same_with_the_product_settled_to_a_lower_form_which_the_rates_do_not_use_eV": {"r²SCAN+rVV10": -1.89, "rev-vdW-DF2": -1.62, "optB88-vdW": -1.85, "HSE06-D3(BJ)": -2.09, "ωB97M-V": -2.02, "spread": "0.47 eV (25%)"}, "desorption_barrier_of_the_by_product_eV": {"r²SCAN+rVV10": 0.79, "rev-vdW-DF2": 0.63, "optB88-vdW": 0.79, "HSE06-D3(BJ)": 0.6, "ωB97M-V": 0.87, "spread": "0.27 eV (34%)"}, "vibrations": "calculated", "log10_prefactor_per_second_at_250_C": 12.5, "notes_on_the_results": {"doubts": ["Another proposed path, which might be lower, came to nothing in DFT."]}}, "other_reactions": [{"equation": "HfCp(NMe₂)₃ → Hf(C₅H₅)(NMe₂)₂* + NMe₂*", "doubts": ["Some of these results are doubtful; see the notes after them."], "notes_on_the_results": {"doubts": ["No barrier was found.", "At 250 °C its product mostly falls back.", "Its path starts from a shallow minimum 1.08 eV above the bound molecule in r²SCAN+rVV10, so a molecule that has settled needs at least that much.", "On its path the molecule comes near its periodic image, so the values include that contact.", "Its reaction energy is that of a lower form of the product, to which no way was calculated."]}}, {"equation": "O–H* + HfCp(NMe₂)₃ → O–Hf(NMe₂)₃* + CpH", "doubts": ["Some of these results are doubtful; see the notes after them."], "r²SCAN+rVV10": {"reaction_energy_with_the_by_product_in_the_gas_eV": -0.36, "the_same_with_the_product_settled_to_a_lower_form_which_the_rates_do_not_use_eV": -1.19}, "notes_on_the_results": {"doubts": ["On its path the molecule comes near its periodic image, so the values include that contact."]}}], "notes_on_the_results": {"doubts": ["The face has rearranged under the bound molecule, in that 1 of its Hf–O bonds parted. The binding includes that, and no barrier to it was searched for."]}}}, "inhibitor_on_the_clean_surfaces": {"Ru(0001)": {"cell": "1.01 nm², 64 atoms before the gas, 3×3 k-points and 510 eV", "whole_molecule": {"held_by": "2 bonds between its N and the face's Ru and 5 bonds between its C and the face's Ru", "shortest_distances_Å": {"its N to the face's Ru": 2.07, "its C to the face's Ru": 2.12}, "its_most_stretched_bond": "N–C, by 7%", "bader_charge_of_the_bound_molecule_e": -0.5, "binding_energy_eV": {"r²SCAN+rVV10": -3.14, "rev-vdW-DF2": -2.76, "optB88-vdW": -2.58, "spread": "0.56 eV (18%)"}, "vibrations": "calculated", "desorption": {"log10_prefactor_per_second_at_250_C": 19.6, "log10_rate_constant_per_second": {"r²SCAN+rVV10": [-17.5, -10.4, -5.6], "rev-vdW-DF2": [-13.1, -6.8, -2.6], "optB88-vdW": [-11.0, -5.1, -1.1], "spread": [6.5, 5.3, 4.5]}}}, "fastest_reaction_by_r²SCAN+rVV10_at_250_C": {"equation": "IMe → C₅H₇N₂* + H*, by C–H scission", "doubts": ["Some of these results are doubtful; see the notes after them."], "sort": "scission of one of its C–H bonds", "lengths_at_its_top_Å": {"C–H, parting": 1.46}, "bader_charge_of_the_gas's_atoms_at_its_end_e": -0.5, "reaction_energy_eV": {"r²SCAN+rVV10": -3.33, "rev-vdW-DF2": -2.96, "optB88-vdW": -2.88, "spread": "0.45 eV (14%)"}, "vibrations": "calculated", "log10_prefactor_per_second_at_250_C": 14.3, "notes_on_the_results": {"doubts": ["By r²SCAN+rVV10 at 250 °C its H could return within a second, so its rate holds only if that H is carried off.", "Its reaction energy is that of a lower form of the product, to which no way was calculated."]}}}, "HfO₂": {"cell": "1.19 nm², 105 atoms before the gas, 1×1 k-points and 540 eV", "whole_molecule": {"held_by": "1 bond between its C and the face's Hf", "shortest_distances_Å": {"its C to the face's Hf": 2.48}, "bader_charge_of_the_bound_molecule_e": 0.09, "binding_energy_eV": {"r²SCAN+rVV10": -1.7, "rev-vdW-DF2": -1.5, "optB88-vdW": -1.74, "HSE06-D3(BJ)": -1.81, "ωB97M-V": -1.78, "spread": "0.31 eV (18%)"}, "vibrations": "calculated", "desorption": {"log10_prefactor_per_second_at_250_C": 17.8, "log10_rate_constant_per_second": {"r²SCAN+rVV10": [-0.9, 2.7, 5.1], "rev-vdW-DF2": [1.5, 4.6, 6.7], "optB88-vdW": [-1.3, 2.4, 4.8], "HSE06-D3(BJ)": [-2.2, 1.6, 4.2], "ωB97M-V": [-1.9, 1.9, 4.5], "spread": [3.7, 3.0, 2.5]}}}, "fastest_reaction_by_r²SCAN+rVV10_at_250_C": {"equation": "O–H* + IMe → O* and (IMe·H)* (one of its paths)", "doubts": ["Some of these results are doubtful; see the notes after them."], "sort": "protonation of its carbene by the face's O–H", "lengths_at_its_top_Å": {"O–H, parting": 1.13, "H–C, forming": 1.52}, "bader_charge_of_the_gas's_atoms_at_its_end_e": 0.69, "reaction_energy_eV": {"r²SCAN+rVV10": -1.86, "rev-vdW-DF2": -1.78, "optB88-vdW": -2.04, "HSE06-D3(BJ)": -1.9, "ωB97M-V": -1.8, "spread": "0.26 eV (14%)"}, "vibrations": "calculated", "log10_prefactor_per_second_at_250_C": 13.1, "notes_on_the_results": {"doubts": ["By r²SCAN+rVV10 at 250 °C its product mostly falls back, so its rate rests on the assumed further step, and would be higher if that is quicker."]}}, "other_reactions": [{"equation": "O–H* + IMe → O* and (IMe·H)* (one of its paths)", "doubts": ["Some of these results are doubtful; see the notes after them."], "r²SCAN+rVV10": {"reaction_energy_eV": -1.51}, "notes_on_the_results": {"doubts": ["No barrier was found.", "At 250 °C its product mostly falls back.", "Its reaction energy is that of a lower form of the product, to which no way was calculated."]}}]}}, "inhibitor_layers": {"Ru(0001)": {"form": "a layer of C₅H₇N₂ from IMe, held by C–Ru bonds (IMe → C₅H₇N₂* + ½ H₂)", "molecules_in_the_cell": 6, "molecules_per_nm2": 3.8, "height_Å": 5.3, "bonds_to_the_face": {"C–Ru": {"for_each_molecule": 2.2, "mean_Å": 2.13}}, "share_of_the_face_hidden_from_above": 0.98, "widest_opening_from_above_Å": 0.9, "widest_opening_with_one_missing_Å": 2.9, "energy_of_adding_the_first_eV": {"r²SCAN+rVV10": -2.67, "rev-vdW-DF2": -2.42, "optB88-vdW": -2.41, "spread": "0.26 eV (10%)"}, "loss_by_H₂O": {"equation": "C₅H₇N₂* + H₂O → IMe + OH* (one of its paths)", "doubts": ["Some of these results are doubtful; see the notes after them."], "reaction_energy_with_the_by_product_in_the_gas_eV": {"r²SCAN+rVV10": 1.43, "rev-vdW-DF2": 1.29, "optB88-vdW": 1.29, "spread": "0.14 eV (10%)"}, "vibrations": "calculated", "notes_on_the_results": {"doubts": ["A stretch of its way has no located saddle, and a higher one may lie there.", "The layer is crowded, in that its weakest molecule gains 1.6 eV less than a lone one in r²SCAN+rVV10. Any one molecule's loss can relieve that, so a fast loss may only thin the layer."]}}}, "HfO₂": {"form": "a layer of C₅H₉N₂ from IMe, in place of some of the face's H (IMe + H* → C₅H₉N₂*)", "doubts": ["Some of these results are doubtful; see the notes after them."], "molecules_in_the_cell": 1, "molecules_per_nm2": 0.8, "height_Å": 2.0, "share_of_the_face_hidden_from_above": 0.33, "widest_opening_from_above_Å": 7.9, "face's_protons_left_in_the_cell": {"O–H": 7}, "energy_of_adding_the_first_eV": {"r²SCAN+rVV10": -1.89, "rev-vdW-DF2": -1.8, "optB88-vdW": -2.07, "HSE06-D3(BJ)": -1.92, "ωB97M-V": -1.84, "spread": "0.27 eV (14%)"}, "notes_on_the_results": {"doubts": ["The layer that we call full hides 33% of the face, not counting the face's own groups, and has an opening 7.9 Å wide. One more molecule can be added, and only our criterion on its energy stops the layer there."]}}}, "precursor_on_a_full_layer": {"Ru(0001)": {"not_searched": ["No attack on the inhibitor was searched, since none of the usual sorts suits it and this precursor."], "whole_molecule": {"held_by": "no bond or hydrogen bond, going by distances", "shortest_distances_Å": {"its H to an inhibitor's H": 2.1}, "height_of_its_Hf_above_the_undisturbed_layer's_highest_heavy_atom_Å": 4.0, "bader_charge_of_the_bound_molecule_e": -0.02, "binding_energy_eV": {"r²SCAN+rVV10": -0.7, "rev-vdW-DF2": -0.6, "optB88-vdW": -0.86, "spread": "0.26 eV (37%)"}, "vibrations": "estimated", "desorption": {"log10_rate_constant_per_second": {"r²SCAN+rVV10": [12.1, "at once", "at once"], "rev-vdW-DF2": ["at once", "at once", "at once"], "optB88-vdW": [10.2, 11.9, 13.1]}}}}, "HfO₂": {"note": "These take the layer as given, though r²SCAN+rVV10 doesn't show it to stay at 250 or 350 °C.", "cell": "1.19 nm², with 120 atoms in the slab and its layer, 1×1 k-points and a cutoff of 540 eV", "not_searched": ["No attack on the inhibitor was searched, since none of the usual sorts suits it and this precursor.", "The clean face's reaction O–H* + HfCp(NMe₂)₃ → O–Hf(NMe₂)₃* + CpH wasn't searched here.", "The clean face's reaction HfCp(NMe₂)₃ → Hf(C₅H₅)(NMe₂)₂* + NMe₂* wasn't searched here."], "whole_molecule": {"held_by": "bonding of its Hf to the face's O and hydrogen bonding of its N to the face's H", "shortest_distances_Å": {"its N to the face's H": 1.6, "its Hf to the face's O": 2.29}, "height_of_its_Hf_above_the_undisturbed_layer's_highest_heavy_atom_Å": 2.1, "bader_charge_of_the_bound_molecule_e": 0.03, "binding_energy_eV": {"r²SCAN+rVV10": -1.37, "rev-vdW-DF2": -1.04, "optB88-vdW": -1.37, "HSE06-D3(BJ)": -1.4, "ωB97M-V": -1.43, "spread": "0.39 eV (28%)"}, "vibrations": "estimated", "desorption": {"log10_prefactor_per_second_at_250_C": 21.0, "log10_rate_constant_per_second": {"r²SCAN+rVV10": [5.8, 8.7, 10.7], "rev-vdW-DF2": [9.8, 12.0, "at once"], "optB88-vdW": [5.8, 8.8, 10.7], "HSE06-D3(BJ)": [5.5, 8.5, 10.5], "ωB97M-V": [5.1, 8.2, 10.2], "spread": [4.7, 3.8, null]}}}, "other_reactions": [{"equation": "HfCp(NMe₂)₃ → its products* (H–N formed)", "doubts": ["Some of these results are doubtful; see the notes after them."], "r²SCAN+rVV10": {"reaction_energy_eV": -1.77}, "notes_on_the_results": {"doubts": ["No barrier was found.", "At 250 °C its product mostly falls back.", "That nothing hinders its way from the gas is the learned potential's finding alone.", "Other bonds changed too, or an inhibitor was pushed up, and the energies include that."]}}], "notes_on_the_results": {"doubts": ["The whole precursor binds more strongly once it has entered between the inhibitors, which is listed as a reaction."]}}}, "precursor_on_a_layer_with_one_molecule_missing": {"Ru(0001)": {"not_searched": ["No attack on the inhibitor was searched, since none of the usual sorts suits it and this precursor."], "whole_molecule": {"held_by": "no bond or hydrogen bond, going by distances", "shortest_distances_Å": {"its H to an inhibitor's H": 2.09}, "height_of_its_Hf_above_the_undisturbed_layer's_highest_heavy_atom_Å": 2.1, "bader_charge_of_the_bound_molecule_e": -0.04, "binding_energy_eV": {"r²SCAN+rVV10": -1.15, "rev-vdW-DF2": -0.95, "optB88-vdW": -1.31, "spread": "0.36 eV (31%)"}, "vibrations": "estimated", "desorption": {"log10_prefactor_per_second_at_250_C": 19.1, "log10_rate_constant_per_second": {"r²SCAN+rVV10": [6.7, 9.1, 10.7], "rev-vdW-DF2": [9.1, 11.0, 12.3], "optB88-vdW": [4.9, 7.6, 9.4], "spread": [4.2, 3.4, 2.9]}}}, "fastest_reaction_by_r²SCAN+rVV10_at_250_C": {"equation": "HfCp(NMe₂)₃ → C₁₁H₂₂HfN₃* + H*, by C–H scission", "doubts": ["Some of these results are doubtful; see the notes after them."], "sort": "scission of one of its C–H bonds", "lengths_at_its_top_Å": {"C–H, parting": 1.88}, "reaction_energy_eV": {"r²SCAN+rVV10": -0.04, "rev-vdW-DF2": 0.2, "optB88-vdW": -0.09, "spread": "0.29 eV"}, "vibrations": "estimated", "log10_prefactor_per_second_at_250_C": 11.7, "notes_on_the_results": {"doubts": ["By r²SCAN+rVV10 at 250 °C its H could return within a second, so its rate holds only if that H is carried off.", "Its product has a HfC₁₁H₂₂N₃ with no bond to the face or the layer. Whether that would stay wasn't calculated."]}}, "other_reactions": [{"equation": "HfCp(NMe₂)₃ → Hf(C₅H₅)(NMe₂)₂* + NMe₂*", "doubts": ["Some of these results are doubtful; see the notes after them."], "r²SCAN+rVV10": {"reaction_energy_eV": 0.69}, "notes_on_the_results": {"doubts": ["At 250 °C its product mostly falls back.", "Its product has a HfC₉H₁₇N₂ with no bond to the face or the layer. Whether that would stay wasn't calculated."]}}]}, "HfO₂": "The cell holds one molecule, so this is the clean surface."}, "comparison": {"about": "These are calculated steps on ideal slabs, and no forecast of whether or where a film grows, even where the methods agree. A rule that we built on such steps called 22 of 50 published cases of selective deposition rightly (44%), where always saying “no selectivity” gets 25. What follows comes from the same states as the rates above. The precursor's uptake is how often an empty site gains it for at least a second. Where the bound molecule stays that long, every collision is assumed to count, less any that a calculated saddle before that state turns back. Otherwise it's the collisions times the chance of its likeliest reaction that leaves its central atom there. It has a range where a product can fall back or carry that atom off, or where the whole molecule, if it ignored its neighbours, would fill most sites but leaves within a second, as the further step that uses that state up takes a second or no time. Where r²SCAN+rVV10 has a by-product leave within that second, its calculated exit is the further step, and gives no range. By our own criterion the inhibitor stays where a lone molecule takes the layer's form within 100 s at 100 Pa, and then can't return to the gas within a second. A form that loses an H to a metal, or an acidic one to a bare metallic nitride's N or a metal's adsorbed O (whose hop to the metal is assumed), stays instead unless it's over 0.2 eV uphill in free energy, with that H adsorbed or gone as H₂ at 0.1 Pa, and always where we lack the H's energy. The layer is then taken to be complete, unless heat removes one of its molecules, or takes one over the top of a scission on a metal (other than a β hydrogen's), within a second, which may only thin it, and the precursor then has no rate. Nor has it where a form that wouldn't last crosses such a top, or loses one of two fragments other than H, sooner than it returns to the gas. Otherwise, where no form stays the surface is taken to be clean, though a few molecules may still break there, and where only another form does, whose layer wasn't calculated, the precursor has no rate. A layer is full by our own cut-off on what a further molecule gains, and a missing molecule's site is as it was before the inhibitor came. Further bonds, cross-links and reactions of a molecule's leftover ligands are left out, and only a few sorts of loss were searched. A form that has given off a by-product is assumed not to return, though on a hydroxylated oxide it might, by taking a neighbouring OH's proton.", "the_inhibitor's_fate": {"Ru(0001)": {"note": "These leave out its decomposition, which has no calculated rate.", "r²SCAN+rVV10": ["stays unless it decomposes", "stays unless it decomposes", "stays unless it decomposes"], "rev-vdW-DF2": ["stays unless it decomposes", "stays unless it decomposes", "stays unless it decomposes"], "optB88-vdW": ["stays unless it decomposes", "stays unless it decomposes", "stays unless it decomposes"]}, "HfO₂": {"note": "These leave out its decomposition, which has no calculated rate.", "r²SCAN+rVV10": ["stays", "doesn't stay", "doesn't stay"], "rev-vdW-DF2": ["stays", "doesn't stay", "doesn't stay"], "optB88-vdW": ["stays", "stays", "doesn't stay"], "HSE06-D3(BJ)": ["stays", "doesn't stay", "doesn't stay"], "ωB97M-V": ["stays", "doesn't stay", "doesn't stay"]}}, "log10_of_the_precursor's_uptake_on_Ru(0001)_over_that_on_HfO₂": {"without the inhibitor": {"r²SCAN+rVV10": [0.0, 0.0, 0.0], "rev-vdW-DF2": [0.0, 0.0, 0.3], "optB88-vdW": [0.0, 0.0, 0.0], "spread": [0.0, 0.0, 0.3]}}, "at_250_C": {"the inhibitor": "By r²SCAN+rVV10, on Ru(0001) the inhibitor stays unless it decomposes, and on HfO₂ it doesn't stay. On Ru(0001) no rate is given for the layer's loss by heat. By optB88-vdW, on HfO₂ it stays.", "without the inhibitor": "By r²SCAN+rVV10, on Ru(0001) the precursor binds by 3.5 eV and stays, and is assumed to be taken up at every collision, which is an upper limit, as any barrier on its way in is left out. On HfO₂ the precursor is taken up by reacting (O–H* + HfCp(NMe₂)₃ → O–Hf(C₅H₅)(NMe₂)₂* + HNMe₂), at about 10^4 s⁻¹. Its calculated uptake is within tenfold on the two by all 3 methods. It's over 1 s⁻¹ on both by all 3 methods."}}}